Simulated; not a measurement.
{"title": "HCl breaking the last Ge–Ge back bond of (*Ge)GeHCl₂, on Ge(111), with one H on each top Ge atom", "sort": "cleavage of the last back bond", "process": "chemical etching, by neutral molecules or atoms in a vacuum, with no ions, light or solvent", "equation": "(*Ge)GeHCl₂ + HCl(g) → *GeH + GeHCl₃(g)", "notation": "A star marks an atom that is bound to the rest of the solid, a dot a dangling bond, and (g) one molecule or atom in the gas.", "surface": "Ge(111), with one H on each top Ge atom. In place of one H, a further Ge atom with H, Cl and Cl was bound to the surface.", "molecules": ["HCl, hydrogen chloride"], "series": [{"series": "A molecule breaks one of a surface atom's bonds (the proton's relay: none; the surface: Ge(111), with one H on each top Ge atom; the site: 1; the bond: to *Ge (a back bond); the atom's end groups: HCl₂; the atom's bonds to the solid: 1; the added atom: Ge)", "what_changes": "the etchant", "here": "HCl"}, {"series": "A molecule breaks one of a surface atom's bonds (the etchant: HCl; the proton's relay: none; the surface: Ge(111), with one H on each top Ge atom; the site: 1; the bond: to *Ge (a back bond); the atom's bonds to the solid: 1; the added atom: Ge)", "what_changes": "the atom's end groups", "here": "HCl₂"}, {"series": "A molecule breaks one of a surface atom's bonds (the etchant: HX; the proton's relay: none; the surface: Ge(111), with one H on each top Ge atom; the site: 1; the bond: to *Ge (a back bond); the atom's end groups: HX₂; the atom's bonds to the solid: 1; the added atom: Ge)", "what_changes": "the halogen X", "here": "Cl"}], "method": {"slab": "The slab was cut from the bulk crystal, with 3 bilayers and an H-capped back. The lowest bilayer and its H are held. For this record DFT relaxed all but the 27 held atoms of the slab's 75 (Ge₅₅H₁₈Cl₂), in a periodic cell of 12.00 by 12.00 Å at 120° (1.25 nm²) that is 27.5 Å high. The cell's sides and the held atoms' places were set beforehand, with our DFT code, another plane-wave PAW code.", "dft": "Plane-wave PAW DFT in VASP 6.6.1, with a cutoff of 500 eV, a 2×2 mesh of k-points shifted from Γ by 0.5 and 0.5 of a step, Gaussian smearing of 0.01 eV and a dipole correction. Each gas is one molecule in a box, at the same cutoff. The PAW datasets are VASP's Cl_h, Ge_GW, Ge_d and H_GW, whose projectors are applied in real space on slabs. Of an element's two, the one with the d shell as valence is for its atoms in the bonds that the search named, those that leave, those bound to N, O or F before the step, and a gas's. Structures were converged on r²SCAN+rVV10's own forces, to 0.045 eV/Å unless a doubt says otherwise, by our optimiser, in which a learned potential only chooses the next point. Each energy is then a single point from a fresh start, with its total moment held at a whole number. Where a closed shell on a slab had orbitals that polarise easily, or a narrow gap, a start with opposed moments was tried too, and a triplet if that won, if the gap was narrow or, in r²SCAN+rVV10, if one atom had filled and empty levels close together. A molecule with a small gap was tried at other total moments. Other methods began from r²SCAN+rVV10's moments, and on a slab kept an open shell's total. The lowest state is given, and that search can miss a lower one. The values in HSE06-D3(BJ), rev-vdW-DF2 and RPBE are such single points on r²SCAN+rVV10's structures, and not those methods' own minima or saddles. RPBE has no dispersion term, so can put a state that dispersion binds, as it does a large adsorbed molecule, far too high. Short launches in RPBE start each run, seed its spins, and print the charges of r²SCAN+rVV10's orbitals, which they then hold still. Their energies and forces, of which VASP can warn, aren't used. HSE06's exact exchange is on VASP's coarser grid (PRECFOCK = Fast), which by an estimate puts about 1% of such cases off by 0.02 to 0.05 eV, or over 10% of a small value.", "search": "Paths were searched with the potential PET-MAD (PET-MAD-S 1.6, learned from r²SCAN without spin), with D3(BJ) added. From 1 choice of reacting atoms it relaxed 125 poses with the bonds half made, tried to climb from 17 of them to saddles, and drove the bonds from 26 other starts, and found 8 paths, repeats included. 4 of the lowest paths were then tried in DFT. The record gives one that runs downhill from the gas if there is one, and otherwise the lowest, preferring those without side reactions. Each saddle has a negative curvature in DFT, and was followed down on both sides. A lower path, or another reaction altogether, may exist. Any barrier between the gas and the path's start wasn't searched for in DFT. Beside those counts, a second search from 37 new starts, with another learned potential, offered DFT one further path. The path that is given came from it. The lowest product was also sought by a second search, from new starts.", "clusters": "A value “on a cluster” is the slab's in HSE06-D3(BJ), plus the named method's less HSE06-D3(BJ)'s on H11Cl3Ge5, which is cut from each structure around the reacting atoms, with H on its 9 cut bonds. A gas is its own cluster. Those runs are PySCF's, all-electron and scalar-relativistic (X2C), with density fitting and no counterpoise correction. The functionals are in x2c-TZVPPall with added diffuse functions, and the VV10 and rVV10 terms are evaluated on densities that were converged without them. Whatever the cluster leaves out, such as most of a molecule's binding by dispersion, stays the hybrid's. As a test of the cut, the change from r²SCAN+rVV10 to HSE06-D3(BJ) in the barrier differs by 0.01 eV between cluster and slab, or 1% of that value. In six steps of deposition, ωB97M-V's values on a cluster lay a mean 0.07 eV (6%) from its values on the whole slab in our DFT code, mostly binding more, and 0.19 eV (25%) for one adsorption.", "zero_point_terms": "They are harmonic, from the vibrations of 10 atoms at and around the reacting bonds, with all the others held. DFT's are from central differences of 0.03 Å, which soften the turning of an X–H, so that a free H₂'s or HF's reads up to about 200i cm⁻¹. "}, "known_errors": ["Where 17 saddles from the same search were set against experiments, mostly for small molecules on silicon and metals, r²SCAN+rVV10's energy from the gas was off by 0.38 eV on average (70% of their mean size), and too low in 16. Against seven measured activation energies of eliminations from silanes, halodisilanes and germanes in the gas, r²SCAN+rVV10 with zero-point terms was off by 0.18 eV on average (8%), and missed our mark on the changes between like reactions (0.28 eV off, or about 100% of their mean size). On those molecules ωB97M-V (7%) and CCSD(T) (5%) met our marks. The highest step of one atom's removal didn't predict the measured activation energies of eight whole etches of Si and SiO₂, and missed our mark. Three of those, all by halogens or their atoms, had a stage for which no path to a stable product was found, and the other five were off by 0.8 eV on average (about 80%). These checks, and any counts of repeated searches, are from calculations in our DFT code, another code. The quickest 26 of 28 steps that were searched afresh in both codes had the same sort of outcome, though in one a search found only a part of the path. Their r²SCAN+rVV10 barriers and other energies differed by a mean 0.018 eV (under 2%), and by at most 0.05 eV but for two reaction energies (0.13 and 0.28 eV), whose searches probably found different products. The other 2 weren't compared.", "In a random 44 steps with a whole barrier, a harder search from another seed moved that by a mean 0.04 eV (3%), and lowered no highest saddle by over 0.05 eV, but in two it found only a barrier 0.3 or 0.5 eV (5 or 48%) higher. Of eight with a partial or stray path, it lowered one by 1.05 eV (75% of those barriers' mean). Of 11 with no barrier, it gave a saddle in one. ", "Energies are electronic ones, extrapolated to no smearing, with no zero-point, thermal or entropy terms and no spin–orbit coupling. They hold for this slab and coverage, and the slab's size wasn't varied for this case."], "doubts": ["Some of these results are doubtful; see the notes after them."], "reacting_bonds": {"mechanism_searched": "The reacting Ge atom gains Cl, and the Ge atom from which it parts gains H.", "site_and_mechanism": "directly", "bonds_to_form": ["Ge72–Cl76", "Ge46–H77"], "bonds_to_break": ["Cl76–H77", "Ge72–Ge46"]}, "outcome": "One saddle was found on the path.", "values": [{"quantity": "barrier", "definition": "The energy of the saddle less that of the path's start.", "eV": {"r²SCAN+rVV10": 1.88, "HSE06-D3(BJ)": 2.02, "rev-vdW-DF2": 1.81, "RPBE": 1.97, "ωB97M-V on a cluster": 2.2}, "agreement": "The slab's 3 methods with dispersion span 0.21 eV, or 11% of r²SCAN+rVV10's value.", "zero_point_term_to_add_eV": {"r²SCAN+rVV10": -0.05}}, {"quantity": "saddle's energy from the gas", "definition": "The energy of the saddle less that of the reactants apart. It's negative where the saddle lies below the gas's level.", "eV": {"r²SCAN+rVV10": 1.64, "HSE06-D3(BJ)": 1.75, "rev-vdW-DF2": 1.57, "RPBE": 2.0, "ωB97M-V on a cluster": 1.95}, "agreement": "The slab's 3 methods with dispersion agree on the sign, and span 0.18 eV, or 11% of r²SCAN+rVV10's value. RPBE, without dispersion, has the same sign as r²SCAN+rVV10.", "zero_point_term_to_add_eV": {"r²SCAN+rVV10": -0.03}}, {"quantity": "reverse barrier", "definition": "The energy of the saddle less that of the path's end.", "eV": {"r²SCAN+rVV10": 1.79, "HSE06-D3(BJ)": 1.81, "rev-vdW-DF2": 1.65, "RPBE": 2.09, "ωB97M-V on a cluster": 2.09}, "agreement": "The slab's 3 methods with dispersion span 0.16 eV, or 9% of r²SCAN+rVV10's value.", "zero_point_term_to_add_eV": {"r²SCAN+rVV10": -0.08}}, {"quantity": "adsorption energy", "definition": "The energy of the path's start less that of the reactants apart. It's negative where the gas binds, before it reacts. Only places near the reacting sites were searched.", "eV": {"r²SCAN+rVV10": -0.24, "HSE06-D3(BJ)": -0.27, "rev-vdW-DF2": -0.24, "RPBE": 0.03, "ωB97M-V on a cluster": -0.25}, "agreement": "The slab's 3 methods with dispersion agree on the sign, and span 0.03 eV, or 13% of r²SCAN+rVV10's value.", "zero_point_term_to_add_eV": {"r²SCAN+rVV10": 0.02}}, {"quantity": "reaction energy", "definition": "The energy of the products apart less that of the reactants apart. It's negative where the step releases energy. The surface after was relaxed from this path's end, and may not be in its lowest form.", "eV": {"r²SCAN+rVV10": 0.12, "HSE06-D3(BJ)": 0.36, "rev-vdW-DF2": 0.21, "RPBE": -0.26, "ωB97M-V on a cluster": 0.25}, "agreement": "The slab's 3 methods with dispersion agree on the sign, and span 0.24 eV, or 200% of r²SCAN+rVV10's value. RPBE, without dispersion, has the opposite sign to r²SCAN+rVV10.", "zero_point_term_to_add_eV": {"r²SCAN+rVV10": 0.04}}, {"quantity": "reaction energy before anything leaves", "definition": "The energy of the path's end less that of the reactants apart.", "eV": {"r²SCAN+rVV10": -0.15, "HSE06-D3(BJ)": -0.06, "rev-vdW-DF2": -0.08, "RPBE": -0.09, "ωB97M-V on a cluster": -0.13}, "agreement": "The slab's 3 methods with dispersion agree on the sign, and span 0.09 eV, or 60% of r²SCAN+rVV10's value. RPBE, without dispersion, has the same sign as r²SCAN+rVV10.", "zero_point_term_to_add_eV": {"r²SCAN+rVV10": 0.05}}, {"quantity": "desorption energy of what leaves", "definition": "The energy of the products apart less that of the path's end. It includes the surface's relaxation afterwards, and no barrier to it was searched for.", "eV": {"r²SCAN+rVV10": 0.27, "HSE06-D3(BJ)": 0.42, "rev-vdW-DF2": 0.29, "RPBE": -0.17, "ωB97M-V on a cluster": 0.38}, "agreement": "The slab's 3 methods with dispersion agree on the sign, and span 0.15 eV, or 56% of r²SCAN+rVV10's value. RPBE, without dispersion, has the opposite sign to r²SCAN+rVV10.", "zero_point_term_to_add_eV": {"r²SCAN+rVV10": 0.0}}], "rate_constants": {"about": "log₁₀ of rates in s⁻¹ over one saddle at one site, by harmonic transition-state theory. Each takes its method's energies, and r²SCAN+rVV10's quantum vibrations of the atoms that the zero-point terms cover, with those under 50 cm⁻¹ raised to that. The spread is that of the methods with dispersion. It isn't the whole error, since tunnelling, other paths, anharmonic motion and the other atoms' entropy are left out. None is given where a barrier is too low for the theory, or from a molecule that the method binds by under 3kT. They haven't been checked against measurements, and aren't rates of growth or etching.", "tables": [{"of": "From the gas over the saddle. It's for a free site and an ideal gas at 1 Torr, and holds while adsorbed molecules mostly desorb again. None is given where they would mostly fill the site.", "rates": [{"celsius": 25, "log10_per_second": {"r²SCAN+rVV10": -24.3, "HSE06-D3(BJ)": -26.2, "rev-vdW-DF2": -23.1, "RPBE": -30.4, "ωB97M-V on a cluster": -29.6}, "spread_in_decades": 6.5}, {"celsius": 250, "log10_per_second": {"r²SCAN+rVV10": -12.6, "HSE06-D3(BJ)": -13.7, "rev-vdW-DF2": -11.9, "RPBE": -16.1, "ωB97M-V on a cluster": -15.7}, "spread_in_decades": 3.8}, {"celsius": 600, "log10_per_second": {"r²SCAN+rVV10": -6.3, "HSE06-D3(BJ)": -6.9, "rev-vdW-DF2": -5.9, "RPBE": -8.4, "ωB97M-V on a cluster": -8.1}, "spread_in_decades": 2.2}]}, {"of": "From the path's start over the saddle. The molecule can desorb instead, so this doesn't rank gases by how readily they react.", "rates": [{"celsius": 25, "log10_per_second": {"r²SCAN+rVV10": -19.6, "HSE06-D3(BJ)": -22.0, "rev-vdW-DF2": -18.3, "RPBE": null, "ωB97M-V on a cluster": -25.0}, "spread_in_decades": 6.7}, {"celsius": 250, "log10_per_second": {"r²SCAN+rVV10": -6.5, "HSE06-D3(BJ)": -7.9, "rev-vdW-DF2": -5.8, "RPBE": null, "ωB97M-V on a cluster": -9.6}, "spread_in_decades": 3.8}, {"celsius": 600, "log10_per_second": {"r²SCAN+rVV10": null, "HSE06-D3(BJ)": -0.4, "rev-vdW-DF2": null, "RPBE": null, "ωB97M-V on a cluster": -1.4}}]}, {"of": "Backwards from the path's end over the saddle. The molecule can desorb instead, so this doesn't rank gases by how readily they react.", "rates": [{"celsius": 25, "log10_per_second": {"r²SCAN+rVV10": -16.3, "HSE06-D3(BJ)": -16.6, "rev-vdW-DF2": -13.9, "RPBE": null, "ωB97M-V on a cluster": -21.3}, "spread_in_decades": 7.4}, {"celsius": 250, "log10_per_second": {"r²SCAN+rVV10": -3.7, "HSE06-D3(BJ)": -3.9, "rev-vdW-DF2": -2.4, "RPBE": null, "ωB97M-V on a cluster": -6.6}, "spread_in_decades": 4.2}, {"celsius": 600, "log10_per_second": {"r²SCAN+rVV10": 3.0, "HSE06-D3(BJ)": 2.8, "rev-vdW-DF2": 3.8, "RPBE": null, "ωB97M-V on a cluster": 1.2}, "spread_in_decades": 2.6}]}]}, "notes": ["A separate search over sites and conformers found no product of this equation alone that lies more than 0.05 eV below this path's."], "states": {"about": "All of these are r²SCAN+rVV10's, unless a key names another method. An atom's number is its place in the cell, and a bonded neighbour is any atom within about 1.3 times the sum of the covalent radii, which at a saddle can be a mere contact. Energies count from the surface before the step, with any arriving gas far away. An imaginary wavenumber is from DFT's curvature along a direction that the optimiser's model gave, so its size is roughly a lower limit. Stiff vibrations are the harmonic ones above 1300 cm⁻¹, of the atoms around the reacting bonds alone. A slab's gap and edges are those of the whole thin slab at its k-points, surface states and underside included, so they aren't the material's own. Those points omit Γ, so they can overstate even the slab's gap, and serve only to compare states. Where a molecule has no bound empty level, its LUMO is a state of its box. The dipole is the whole cell's, and is positive where its positive end is on top. Bader's charges are left out where their basins were doubtful, and on a slab with covalent bonds between like atoms, where their signs can mislead. Hirshfeld's are on another scale, and are usually several times smaller. ", "in_order": [{"state": "the surface before the step", "is": "a minimum", "lengths_Å": {"Ge72–Ge46": 2.43}, "stiff_vibrations_per_cm": [2101], "bonded_neighbours_Å": {"Ge46": "Ge72 2.43, Ge39 2.44, Ge40 2.44, Ge37 2.44", "Ge72": "H73 1.53, Cl74 2.17, Cl75 2.17, Ge46 2.43"}, "hirshfeld_charges_e": {"Ge46": 0.0, "Ge72": 0.27}, "gap_eV": {"r²SCAN+rVV10": 1.49, "HSE06-D3(BJ)": 1.82}, "band_edges_from_the_vacuum_eV": {"r²SCAN+rVV10": {"highest_filled": -5.13, "lowest_empty": -3.64}, "HSE06-D3(BJ)": {"highest_filled": -5.32, "lowest_empty": -3.5}}, "dipole_e_Å": -0.3}, {"state": "the arriving gas", "is": "a molecule of HCl", "lengths_Å": {"Cl76–H77": 1.28}, "stiff_vibrations_per_cm": [2979], "bonded_neighbours_Å": {"Cl76": "H77 1.28", "H77": "Cl76 1.28"}, "hirshfeld_charges_e": {"Cl76": -0.11, "H77": 0.11}, "homo_lumo_gap_eV": {"r²SCAN+rVV10": 7.79, "HSE06-D3(BJ)": 8.3}}, {"state": "the path's start", "is": "a minimum", "energy_eV": -0.24, "lengths_Å": {"Ge72–Cl76": 4.7, "Ge46–H77": 4.77, "Cl76–H77": 1.29, "Ge72–Ge46": 2.43}, "stiff_vibrations_per_cm": [2098, 2867], "bonded_neighbours_Å": {"Ge46": "Ge72 2.43, Ge40 2.44, Ge39 2.44, Ge37 2.45", "Ge72": "H73 1.53, Cl74 2.17, Cl75 2.18, Ge46 2.43", "Cl76": "H77 1.29", "H77": "Cl76 1.29"}, "hirshfeld_charges_e": {"Ge46": 0.0, "Ge72": 0.27, "Cl76": -0.09, "H77": 0.08}, "gap_eV": {"r²SCAN+rVV10": 1.49, "HSE06-D3(BJ)": 1.82}, "dipole_e_Å": -0.36}, {"state": "the saddle", "is": "a saddle", "energy_eV": 1.64, "lengths_Å": {"Ge72–Cl76": 2.74, "Ge46–H77": 1.8, "Cl76–H77": 1.87, "Ge72–Ge46": 2.83}, "angles_deg": {"H77–Cl76–Ge72": 39, "Ge46–Ge72–Cl76": 80, "Cl76–H77–Ge46": 154, "Ge72–Ge46–H77": 36}, "imaginary_wavenumber_per_cm": 647, "stiff_vibrations_per_cm": [2049], "bonded_neighbours_Å": {"Ge46": "H77 1.80, Ge39 2.44, Ge40 2.44, Ge37 2.45, Ge72 2.83", "Ge72": "H73 1.54, H77 1.73, Cl75 2.13, Cl74 2.13, Cl76 2.74, Ge46 2.83", "Cl76": "Ge72 2.74", "H77": "Ge72 1.73, Ge46 1.80"}, "hirshfeld_charges_e": {"Ge46": 0.06, "Ge72": 0.34, "Cl76": -0.26, "H77": -0.03}, "gap_eV": {"r²SCAN+rVV10": 1.23, "HSE06-D3(BJ)": 1.63}, "dipole_e_Å": -0.64}, {"state": "the path's end", "is": "a minimum", "energy_eV": -0.15, "lengths_Å": {"Ge72–Cl76": 2.13, "Ge46–H77": 1.54, "Cl76–H77": 3.18, "Ge72–Ge46": 4.26}, "stiff_vibrations_per_cm": [2048, 2190], "bonded_neighbours_Å": {"Ge46": "H77 1.54, Ge40 2.44, Ge37 2.44, Ge39 2.44", "Ge72": "H73 1.51, Cl74 2.13, Cl75 2.13, Cl76 2.13", "Cl76": "Ge72 2.13", "H77": "Ge46 1.54"}, "hirshfeld_charges_e": {"Ge46": 0.05, "Ge72": 0.38, "Cl76": -0.1, "H77": -0.07}, "gap_eV": {"r²SCAN+rVV10": 1.48, "HSE06-D3(BJ)": 1.82}, "dipole_e_Å": -0.27}, {"state": "the surface after the step", "is": "a minimum", "lengths_Å": {"Ge46–H77": 1.54}, "stiff_vibrations_per_cm": [2037], "bonded_neighbours_Å": {"Ge46": "H77 1.54, Ge40 2.44, Ge39 2.44, Ge37 2.44", "H77": "Ge46 1.54"}, "hirshfeld_charges_e": {"Ge46": 0.05, "H77": -0.06}, "gap_eV": {"r²SCAN+rVV10": 1.49, "HSE06-D3(BJ)": 1.82}, "band_edges_from_the_vacuum_eV": {"r²SCAN+rVV10": {"highest_filled": -4.69, "lowest_empty": -3.2}, "HSE06-D3(BJ)": {"highest_filled": -4.87, "lowest_empty": -3.05}}, "dipole_e_Å": 0.0}, {"state": "the leaving gas", "is": "a molecule of GeHCl₃", "lengths_Å": {"Ge72–Cl76": 2.13}, "stiff_vibrations_per_cm": [2192], "bonded_neighbours_Å": {"Ge72": "H73 1.52, Cl75 2.12, Cl76 2.13, Cl74 2.13", "Cl76": "Ge72 2.13"}, "hirshfeld_charges_e": {"Ge72": 0.4, "Cl76": -0.12}, "homo_lumo_gap_eV": {"r²SCAN+rVV10": 5.87, "HSE06-D3(BJ)": 6.88}}]}, "structures": {"about": "Positions in Å of the reacting groups and the atoms that hold them, with the vacuum along +z. The minima and saddles are r²SCAN+rVV10's. The slab is periodic in its plane, so two bonded atoms may be printed a cell apart.", "the path's start": "Ge37 1.99 8.10 14.05; Ge39 4.01 4.60 14.05; Ge40 6.04 8.10 14.09; Ge46 4.01 6.93 14.78; Ge72 3.87 6.83 17.20; H73 2.68 6.14 17.87; Cl74 5.64 5.87 18.04; Cl75 3.93 8.83 18.06; Cl76 7.78 9.11 18.51; H77 6.63 8.52 18.44", "the saddle": "Ge37 1.95 8.10 14.07; Ge39 4.00 4.56 14.07; Ge40 6.05 8.10 14.09; Ge46 4.00 6.92 14.70; Ge72 3.24 6.47 17.40; H73 2.08 5.80 16.65; Cl74 4.08 4.86 18.51; Cl75 2.26 8.00 18.51; Cl76 5.59 7.83 17.78; H77 4.48 7.19 16.42", "the path's end": "Ge37 2.00 8.08 14.05; Ge39 4.01 4.61 14.09; Ge40 6.01 8.08 14.06; Ge46 4.01 6.93 14.84; Ge72 4.21 4.95 18.60; H73 3.91 4.39 17.23; Cl74 4.36 3.39 20.03; Cl75 2.65 6.27 19.21; Cl76 6.05 6.03 18.60; H77 3.99 6.98 16.38"}, "notes_on_the_results": {"doubts": ["Another proposed path, which might be lower, came to nothing in DFT. It reacted in another way first."]}, "run_times": ["relaxations with the learned potential PET-MAD and D3(BJ) (75 atoms): 42 s on 8 vCPUs (AMD EPYC).", "search for the step's paths with the learned potential PET-MAD and D3(BJ) (77 atoms): 3,771 s on 16 vCPUs (AMD EPYC).", "starts for a second search with the learned potential PET-MAD and D3(BJ) (77 atoms): 246 s on 8 vCPUs (AMD EPYC).", "searches for saddles and their ends with a learned potential, and not DFT (77 atoms): 29 s on one shared H100.", "single points on a second search's paths with the learned potential PET-MAD and D3(BJ) (77 atoms): 44 s on 4 vCPUs (Intel Xeon).", "search for the lowest product with the learned potential PET-MAD and D3(BJ) (77 atoms): 83 s on 16 vCPUs (AMD EPYC).", "first guesses at the step's saddles with the learned potential PET-MAD and D3(BJ) (77 atoms): 175 s on 16 vCPUs (Intel Xeon).", "relaxations with a learned potential, and not DFT (72 atoms): 4 s on one shared H100.", "checks of the proposed structures with the learned potential PET-MAD and D3(BJ) (77 atoms): 35 s on 8 vCPUs (AMD EPYC).", "single points of a molecule or a capped cluster in HSE06-D3(BJ), ωB97M-V, r²SCAN+rVV10, in a triple-zeta basis, in PySCF, 4 runs (17 to 19 atoms): 142 to 182 s each on 16 vCPUs (AMD EPYC, Intel Xeon).", "single points of a molecule or a capped cluster in HSE06-D3(BJ), ωB97M-V, r²SCAN+rVV10, in a triple-zeta basis, in PySCF, 3 runs (2 to 14 atoms): 6 to 82 s each on 8 vCPUs (AMD EPYC)."]}